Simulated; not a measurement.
{"formula": "Cu2InGaS4", "space_group": "I-4", "property": "surface energy and band edges", "of": {"face": "(1 1 0)", "terminations": ["S, with CuGa at 0.11 Å beneath it as cut", "CuInS2, with S at 1.80 Å beneath it as cut"]}, "method": {"name": "r²SCAN on a slab, with HSE06 for the band edges that are marked so", "program": "dft", "known_error": "In our tests on ten faces, ionisation energies were on average 0.4 eV off in HSE06 and 0.8 in r²SCAN, and up to 1.1 and 1.7 too low (MgO), and seven faces' affinities 0.3 and 0.4 eV off on average, and up to 0.9 and 1.2; the surface energy is untested."}, "notes": ["The cut breaks 4.8 Cu–S (2.30 to 2.32 Å), 2.4 Ga–S (2.30 Å) and 2.4 In–S (2.48 Å) bonds per nm², for the two new faces together.", "The slab's two sides differ, so its energy and stress are their means, and any pair of numbers is in the order of the terminations.", "The slab is bare and stoichiometric. A learned potential (PET-OMat) chose its cut and starting positions, from which r²SCAN relaxed it, with its middle held. A reconstruction may have been missed.", "The remaining notes are on the crystal's structure and ground state.", "r²SCAN puts Cu's and Ag's filled d levels too high, so such a compound's gap is typically 0.6 to 1.1 eV too narrow, and can close."], "values": {"mean_surface_energy_J_per_m2": 0.53, "ionisation_energy_eV": [5.33, 5.22], "electron_affinity_eV": [4.53, 4.42], "ionisation_energy_hse06_eV": [5.98, 5.88], "electron_affinity_hse06_eV": [4.31, 4.21], "mean_tensile_surface_stress_averaged_over_directions_N_per_m": 0.2, "outer_atoms_move_out_from_slab_middle_A": [{"S": 0.02}, {"S": {"least": -0.04, "greatest": 0.3}, "Cu": -0.55, "In": -0.49}]}, "structure": {"cell": {"a": 5.416, "c": 10.839}, "sites": [["Cu", "2a", 0, 0, 0], ["Cu", "2c", 0, 0.5, 0.25], ["In", "2b", 0, 0, 0.5], ["Ga", "2d", 0, 0.5, 0.75], ["S", "8g", 0.2342, 0.2363, 0.8685]], "relaxed_in": "r²SCAN", "starting_structure": "a calculated one from the Open Quantum Materials Database", "slab": {"atoms": 40, "thickness_A": 19.1, "surface_cell": {"a": 6.64, "b": 6.64, "gamma": 109.5}}}, "ground_state": {"method": "r²SCAN", "program": "dft", "energy_above_hull_meV_per_atom": 4, "magnetic_order": "none"}, "run_times": {"this_property": ["The learned potential PET-OMat, first guess at the structure, which DFT may not use (8 atoms): 9 s on 4 vCPUs (AMD EPYC).", "The learned potential PET-OMat, screening and relaxations of candidate slabs, 4 runs (at most 128 atoms): from 41 s (1 face) to 8.4 min (14 faces) on 16 vCPUs (AMD EPYC), summing to 12 min.", "r²SCAN single point, 18 runs: from 20 s (24 atoms, 30 k-points, cell with vacuum) to 4.4 min (48 atoms, 72 k-points, cell with vacuum) on 16 vCPUs (AMD EPYC), summing to 22 min.", "r²SCAN single point, 7 runs: from 17 s (8 atoms, 225 k-points) to 33 s (24 atoms, 9 k-points, cell with vacuum) on 4 vCPUs (AMD EPYC), summing to 3.1 min.", "r²SCAN relaxation in a fixed cell, 8 runs (cell with vacuum): from 33 s (24 atoms, 20 k-points, 5 steps) to 90 s (72 atoms, 10 k-points, 5 steps) on 16 vCPUs (AMD EPYC), summing to 7.0 min.", "r²SCAN single point with band energies, 4 runs (cell with vacuum): from 66 s (40 atoms, 25 k-points, bands at 20 k-points) to 3.3 min (72 atoms, 12 k-points, bands at 22 k-points) on 16 vCPUs (AMD EPYC), summing to 7.1 min.", "r²SCAN single point with band energies, 2 runs (8 atoms, bands at 1 k-point): 9 s (5×5×5 k-mesh) and 12 s (128 k-points) on 4 vCPUs (AMD EPYC).", "HSE06 single point (8 atoms, 5×5×5 k-mesh): 19 s on 16 vCPUs (AMD EPYC).", "HSE06 single point, 4 runs (cell with vacuum): from 7.3 min (24 atoms, 9 k-points) to 39 min (48 atoms, 6 k-points) on 16 vCPUs (AMD EPYC), summing to 64 min.", "Together these used 30 vCPU-hours.", "These runs were for 5 cuts of its faces together."]}}